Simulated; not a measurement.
{"title": "AsH₂C(CH₃)₃(g) → AsHC(CH₃)₃* + H*, at the two atoms of one dimer (bare Ga and bare As) on GaAs(001)-c(4×4)α", "sort": "dissociative adsorption", "process": "epitaxy on GaAs from the vapour, or its doping, pretreatment or contamination", "equation": "AsH₂C(CH₃)₃(g) → AsHC(CH₃)₃* + H*", "surface": "GaAs(001)-c(4×4)α: blocks of three Ga–As dimers on a whole layer of As. It is clean. The site is the two atoms of one dimer (Ga and As), which are bare. That dimer is the middle one of its block. In the equation, * marks a group on the surface.", "molecules": ["tert-butylarsine"], "series": [{"series": "dissociative adsorption, as the face changes (reaction: AsH₂C(CH₃)₃(g) → AsHC(CH₃)₃* + H*; crystal: GaAs; cover of the other sites: none)", "what_changes": "the face", "here": "(001)-c(4×4)α, at the two atoms of one dimer (bare Ga and bare As)"}, {"series": "dissociative adsorption, as the reaction changes (crystal: GaAs; face: (001)-c(4×4)α; cover of the other sites: none; at the two atoms of one dimer (bare Ga and bare As))", "what_changes": "the reaction", "here": "AsH₂C(CH₃)₃(g) → AsHC(CH₃)₃* + H*"}], "method": {"slab": "The slab has 8 atomic layers, and was built at the bulk's r²SCAN+rVV10 lattice constants. Its lowest two layers are held, as is the underside's ending of H on three dangling bonds in four. The top's reconstruction and cover were chosen, and weren't tested against others. For this record DFT relaxed all but the 28 held atoms of the slab's 74 (Ga₂₇As₃₅H₁₂), in a periodic cell of 11.30 by 11.30 Å at 90° (1.28 nm²) that is 30 Å high.", "dft": "Plane-wave PAW DFT in our DFT code, with a cutoff of 510 eV (around which the plane waves fade out), a 2×2 mesh of k-points shifted from Γ by 0.5 and 0.5 of a step, Gaussian smearing of 0.02 eV and a dipole correction. Each gas is one molecule in a box, at the same cutoff. Structures were converged on r²SCAN+rVV10's own forces, to 0.03 eV/Å unless a doubt says otherwise, by our optimiser, in which a learned potential only chooses the next point. Each energy is then a single point with a search for lower electronic states, magnetic ones included. The values in HSE06-D3(BJ), rev-vdW-DF2 and RPBE are such single points on r²SCAN+rVV10's structures, and not those methods' own minima or saddles. RPBE has no dispersion term, so can put a state that dispersion binds, as it does a large adsorbed molecule, far too high.", "search": "Paths were searched with the potential PET-MAD (PET-MAD-S 1.6, learned from r²SCAN without spin), with D3(BJ) added. From 2 choices of reacting atoms it relaxed 112 poses with the bonds half made, tried to climb from 18 of them to saddles, and drove the bonds from 10 other starts, and found 19 paths, repeats included. The choices were of these sorts: AsHC(CH₃)₃ goes to the Ga atom and H to the As atom; AsHC(CH₃)₃ goes to the As atom and H to the Ga atom. 2 of the lowest paths were then tried in DFT. The record gives one that runs downhill from the gas if there is one, and otherwise the lowest, preferring those without side reactions. Each saddle has a negative curvature in DFT, and was followed down on both sides. A lower path, or another reaction altogether, may exist. Any barrier between the gas and the path's start wasn't searched for in DFT.", "zero_point_terms": "They are harmonic, from the vibrations of 10 atoms at and around the reacting bonds, with all the others held. Each is for r²SCAN+rVV10's own states, and needn't suit a method whose value is between others. None is given for a value whose free molecule isn't wholly among those atoms.", "warnings": "The optimiser's points go through the program's interface for dynamics, which can warn of a trajectory's energy whenever the search jumps to an unrelated structure. A real change of electronic state at a given structure shows against its single point, and is then listed as a doubt."}, "known_errors": ["This sort of step missed our check against measurements. Against 3 measured activation energies of hydrides' and HCl's sticking on Si(001) and Ge(001), with zero-point terms added and the lowest of our mechanisms for each, r²SCAN+rVV10 was off by 0.33 eV on average (98% of their mean size), and too low in each. On the same structures the error was 0.26 eV (77%) in HSE06-D3(BJ), 0.21 eV (62%) in rev-vdW-DF2, 0.19 eV (57%) in RPBE. An apparent activation energy of sticking is only a rough measure of the saddle's energy from the gas.", "In 94 random steps of this kind, a second search with two to four times the tries found a path more than 0.1 eV lower, or one with no barrier, in 6, where barriers averaged 1.0 eV. Six slower ones hadn't ended, and neither search can find a mechanism that wasn't among its routes.", "On our structures, mostly of non-metals, VASP's single points repeated 133 of r²SCAN+rVV10's barriers to 0.008 eV on average (1% of their mean size), and 159 reaction energies to 0.012 eV (1%). A finer k-mesh moved such values by under 0.01 eV on average (under 1%), and by 0.17 eV at most.", "Energies are electronic ones, extrapolated to no smearing, with no zero-point, thermal or entropy terms and no spin–orbit coupling. They hold for this slab and coverage, and the slab's size wasn't varied for this case."], "reacting_bonds": {"site_and_mechanism": "AsHC(CH₃)₃ goes to the Ga atom and H to the As atom", "bonds_to_form": ["As75–Ga4", "H89–As6"], "bonds_to_break": ["As75–H89"]}, "outcome": "One saddle was found on the path.", "values": [{"quantity": "barrier", "definition": "The energy of the saddle less that of the path's start.", "eV": {"r²SCAN+rVV10": 1.27, "HSE06-D3(BJ)": 1.35, "rev-vdW-DF2": 1.2, "RPBE": 1.1}, "agreement": "The slab's 3 methods with dispersion span 0.15 eV, or 12% of r²SCAN+rVV10's value.", "zero_point_term_to_add_eV": {"r²SCAN+rVV10": -0.11}}, {"quantity": "saddle's energy from the gas", "definition": "The energy of the saddle less that of the reactants apart. It's negative where the saddle lies below the gas's level.", "eV": {"r²SCAN+rVV10": 0.13, "HSE06-D3(BJ)": -0.02, "rev-vdW-DF2": 0.29, "RPBE": 0.94}, "agreement": "The slab's 3 methods with dispersion lie on both sides of zero, and span 0.31 eV, or 238% of r²SCAN+rVV10's value. RPBE, without dispersion, has the same sign as r²SCAN+rVV10."}, {"quantity": "reverse barrier", "definition": "The energy of the saddle less that of the path's end.", "eV": {"r²SCAN+rVV10": 1.02, "HSE06-D3(BJ)": 1.08, "rev-vdW-DF2": 0.99, "RPBE": 0.85}, "agreement": "The slab's 3 methods with dispersion span 0.09 eV, or 9% of r²SCAN+rVV10's value.", "zero_point_term_to_add_eV": {"r²SCAN+rVV10": -0.08}}, {"quantity": "adsorption energy", "definition": "The energy of the path's start less that of the reactants apart. It's negative where the gas binds, before it reacts. Only places near the reacting sites were searched.", "eV": {"r²SCAN+rVV10": -1.14, "HSE06-D3(BJ)": -1.37, "rev-vdW-DF2": -0.91, "RPBE": -0.16}, "agreement": "The slab's 3 methods with dispersion agree on the sign, and span 0.46 eV, or 40% of r²SCAN+rVV10's value. RPBE, without dispersion, has the same sign as r²SCAN+rVV10."}, {"quantity": "reaction energy", "definition": "The energy of the path's end less that of the reactants apart. It's negative where the step releases energy. The product is the minimum in which this path ends, and may not be the lowest.", "eV": {"r²SCAN+rVV10": -0.89, "HSE06-D3(BJ)": -1.11, "rev-vdW-DF2": -0.69, "RPBE": 0.09}, "agreement": "The slab's 3 methods with dispersion agree on the sign, and span 0.42 eV, or 47% of r²SCAN+rVV10's value. RPBE, without dispersion, has the opposite sign to r²SCAN+rVV10."}], "rate_constants": {"about": "log₁₀ of rates in s⁻¹ over one saddle at one site, by harmonic transition-state theory. Each takes its method's energies, and r²SCAN+rVV10's quantum vibrations of the atoms that the zero-point terms cover, with those under 50 cm⁻¹ raised to that. The spread is that of the methods with dispersion. It isn't the whole error, since tunnelling, other paths, anharmonic motion and the other atoms' entropy are left out. None is given where a barrier is too low for the theory, or from a molecule that the method binds by under 3kT. They haven't been checked against measurements, and aren't rates of growth or etching.", "tables": [{"of": "From the path's start over the saddle. The molecule can desorb instead, so this doesn't rank gases by how readily they react.", "rates": [{"celsius": 400, "log10_per_second": {"r²SCAN+rVV10": 3.9, "HSE06-D3(BJ)": 3.4, "rev-vdW-DF2": 4.4, "RPBE": null}, "spread_in_decades": 1.0}, {"celsius": 550, "log10_per_second": {"r²SCAN+rVV10": 5.6, "HSE06-D3(BJ)": 5.1, "rev-vdW-DF2": 6.0, "RPBE": null}, "spread_in_decades": 0.9}, {"celsius": 700, "log10_per_second": {"r²SCAN+rVV10": 6.7, "HSE06-D3(BJ)": 6.3, "rev-vdW-DF2": 7.1, "RPBE": null}, "spread_in_decades": 0.8}]}, {"of": "Backwards from the path's end over the saddle.", "rates": [{"celsius": 400, "log10_per_second": {"r²SCAN+rVV10": 5.7, "HSE06-D3(BJ)": 5.2, "rev-vdW-DF2": 5.9, "RPBE": 6.9}, "spread_in_decades": 0.7}, {"celsius": 550, "log10_per_second": {"r²SCAN+rVV10": 7.0, "HSE06-D3(BJ)": 6.6, "rev-vdW-DF2": 7.2, "RPBE": 8.0}, "spread_in_decades": 0.6}, {"celsius": 700, "log10_per_second": {"r²SCAN+rVV10": 7.9, "HSE06-D3(BJ)": 7.6, "rev-vdW-DF2": 8.1, "RPBE": 8.8}, "spread_in_decades": 0.5}]}]}, "states": {"about": "All of these are r²SCAN+rVV10's, unless a key names another method. An atom's number is its place in the cell, and a bonded neighbour is any atom within about 1.3 times the sum of the covalent radii, which at a saddle can be a mere contact. Energies count from the surface before the step, with any arriving gas far away. An imaginary wavenumber is from DFT's curvature along a direction that the optimiser's model gave, so its size is a lower limit. Stiff vibrations are the harmonic ones above 1300 cm⁻¹, of the atoms around the reacting bonds alone. Bader's charges are left out where their basins were doubtful, and on a slab with covalent bonds between like atoms, where their signs can mislead. Löwdin's are on another scale, and are too positive by the electrons that their orbitals miss, as their mean shows. A slab's gap and edges are those of the whole thin slab at its k-points, surface states and underside included, so they aren't the material's own. Those points omit Γ, so they can overstate even the slab's gap, and serve only to compare states. Where a molecule has no bound empty level, its LUMO is a state of its box. The dipole is the whole cell's, and is positive where its positive end is on top.", "in_order": [{"state": "the surface before the step", "is": "a minimum", "bonded_neighbours_Å": {"Ga4": "As10 2.40, As11 2.40, As6 2.47", "As6": "Ga4 2.47, As12 2.50, As14 2.51"}, "loewdin_charges_e": {"Ga4": 0.25, "As6": 0.02, "mean of all atoms": 0.03}, "gap_eV": {"r²SCAN+rVV10": 1.15, "HSE06-D3(BJ)": 1.59}, "band_edges_from_the_vacuum_eV": {"r²SCAN+rVV10": {"highest_filled": -4.95, "lowest_empty": -3.79}, "HSE06-D3(BJ)": {"highest_filled": -5.14, "lowest_empty": -3.54}}, "dipole_e_Å": -0.17}, {"state": "the arriving gas", "is": "a molecule of AsC₄H₁₁", "lengths_Å": {"As75–H89": 1.52}, "stiff_vibrations_per_cm": [2159, 2173], "bonded_neighbours_Å": {"As75": "H90 1.52, H89 1.52, C76 2.01", "H89": "As75 1.52"}, "loewdin_charges_e": {"As75": 0.2, "H89": 0.0, "mean of all atoms": 0.03}, "homo_lumo_gap_eV": {"r²SCAN+rVV10": 5.76, "HSE06-D3(BJ)": 5.99}}, {"state": "the path's start", "is": "a minimum", "energy_eV": -1.14, "lengths_Å": {"As75–Ga4": 2.56, "H89–As6": 4.01, "As75–H89": 1.51}, "stiff_vibrations_per_cm": [2209, 2232], "bonded_neighbours_Å": {"Ga4": "As11 2.43, As10 2.43, As6 2.50, As75 2.56", "As6": "As14 2.49, As12 2.49, Ga4 2.50", "As75": "H90 1.51, H89 1.51, C76 1.99, Ga4 2.56", "H89": "As75 1.51"}, "loewdin_charges_e": {"Ga4": 0.07, "As6": -0.03, "As75": 0.47, "H89": 0.03, "mean of all atoms": 0.03}, "gap_eV": {"r²SCAN+rVV10": 1.15, "HSE06-D3(BJ)": 1.6}, "dipole_e_Å": 0.55}, {"state": "the saddle", "is": "a saddle", "energy_eV": 0.13, "lengths_Å": {"As75–Ga4": 2.44, "H89–As6": 1.81, "As75–H89": 1.86}, "angles_deg": {"H89–As75–Ga4": 79, "As75–H89–As6": 122}, "imaginary_wavenumber_per_cm": 718, "stiff_vibrations_per_cm": [2190], "bonded_neighbours_Å": {"Ga4": "As10 2.41, As11 2.42, As75 2.44, As6 2.52", "As6": "H89 1.81, As14 2.48, As12 2.49, Ga4 2.52", "As75": "H90 1.51, H89 1.86, C76 2.02, Ga4 2.44", "H89": "As6 1.81, As75 1.86"}, "loewdin_charges_e": {"Ga4": 0.06, "As6": 0.04, "As75": 0.22, "H89": 0.06, "mean of all atoms": 0.03}, "gap_eV": {"r²SCAN+rVV10": 1.05, "HSE06-D3(BJ)": 1.49}, "dipole_e_Å": 0.36}, {"state": "the path's end", "is": "a minimum", "energy_eV": -0.89, "lengths_Å": {"As75–Ga4": 2.42, "H89–As6": 1.51, "As75–H89": 3.92}, "stiff_vibrations_per_cm": [2137, 2169], "bonded_neighbours_Å": {"Ga4": "As75 2.42, As11 2.46, As10 2.46, As6 2.62", "As6": "H89 1.51, As12 2.47, As14 2.47, Ga4 2.62", "As75": "H90 1.52, C76 2.02, Ga4 2.42", "H89": "As6 1.51"}, "loewdin_charges_e": {"Ga4": 0.1, "As6": 0.22, "As75": 0.11, "H89": 0.06, "mean of all atoms": 0.03}, "gap_eV": {"r²SCAN+rVV10": 1.05, "HSE06-D3(BJ)": 1.5}, "dipole_e_Å": -0.02}]}, "structures": {"about": "Positions in Å of the reacting groups and the atoms that hold them, with the vacuum along +z. The slab is periodic in its plane, so two bonded atoms may be printed a cell apart. The minima and saddles are r²SCAN+rVV10's.", "the path's start": "Ga4 6.45 6.47 16.44; As6 8.21 8.21 16.76; As10 7.12 4.34 15.46; As11 4.34 7.14 15.43; As12 9.85 7.10 15.25; As14 7.10 9.85 15.25; As75 5.89 5.94 18.88; C76 4.27 4.92 19.42; C77 4.32 4.64 20.91; H78 3.43 4.08 21.20; H79 5.20 4.04 21.18; H80 4.34 5.56 21.50; C81 3.06 5.78 19.06; H82 2.15 5.22 19.29; H83 3.04 6.71 19.64; H84 3.03 6.03 18.00; C85 4.29 3.64 18.60; H86 3.40 3.04 18.83; H87 4.26 3.83 17.53; H88 5.17 3.02 18.82; H89 5.84 7.13 19.81; H90 6.98 5.18 19.59", "the saddle": "Ga4 6.29 6.31 16.51; As6 8.08 8.08 16.56; As10 7.13 4.31 15.43; As11 4.32 7.13 15.39; As12 9.93 7.05 15.24; As14 7.05 9.91 15.24; As75 6.38 6.73 18.92; C76 4.69 6.36 19.97; C77 5.01 6.46 21.45; H78 4.09 6.27 22.03; H79 5.75 5.72 21.75; H80 5.38 7.45 21.72; C81 3.67 7.42 19.54; H82 2.74 7.26 20.09; H83 4.02 8.43 19.76; H84 3.44 7.34 18.48; C85 4.21 4.97 19.58; H86 3.30 4.74 20.14; H87 3.98 4.89 18.52; H88 4.95 4.20 19.83; H89 7.60 7.99 18.30; H90 7.31 5.65 19.45", "the path's end": "Ga4 6.19 6.22 16.80; As6 8.04 8.04 16.45; As10 7.11 4.37 15.46; As11 4.37 7.12 15.42; As12 9.93 7.05 15.21; As14 7.05 9.93 15.21; As75 5.91 6.29 19.20; C76 4.34 5.02 19.40; C77 4.36 4.57 20.86; H78 3.49 3.92 21.05; H79 5.26 3.99 21.09; H80 4.30 5.41 21.55; C81 3.08 5.82 19.11; H82 2.20 5.19 19.27; H83 2.99 6.70 19.77; H84 3.04 6.16 18.07; C85 4.43 3.82 18.48; H86 3.59 3.14 18.66; H87 4.36 4.11 17.42; H88 5.36 3.26 18.61; H89 8.65 8.65 17.69; H90 6.98 5.23 19.40"}, "run_times": ["relaxations with the learned potential PET-MAD and D3(BJ) (74 atoms): 33 s on 8 vCPUs (Intel Xeon).", "search for the step's paths with the learned potential PET-MAD and D3(BJ) (90 atoms): 1,714 s on 16 vCPUs (AMD EPYC).", "r²SCAN+rVV10 relaxation in our DFT code, with the learned potential PET-MAD choosing the steps, 4 runs (74 to 90 atoms): 86 to 253 s each on 16 vCPUs (AMD EPYC, Intel Xeon).", "r²SCAN+rVV10 single point in our DFT code, with a search for lower electronic states, 7 runs (74 to 90 atoms): 134 to 448 s each on 16 vCPUs (AMD EPYC, Intel Xeon).", "r²SCAN+rVV10 relaxation of a molecule in our DFT code, with the learned potential PET-MAD choosing the steps (16 atoms): 36 s on 8 vCPUs (AMD EPYC).", "r²SCAN+rVV10 single point of a molecule in our DFT code, with a search for lower electronic states (16 atoms): 24 s on 8 vCPUs (AMD EPYC).", "r²SCAN+rVV10 search for saddles and their ends in our DFT code, with the learned potential PET-MAD choosing the steps (90 atoms): 1,497 s on 16 vCPUs (Intel Xeon).", "rev-vdW-DF2 single point of a molecule in our DFT code, with a search for lower electronic states (16 atoms): 18 s on 8 vCPUs (AMD EPYC).", "RPBE single point of a molecule in our DFT code, with a search for lower electronic states (16 atoms): 15 s on 8 vCPUs (AMD EPYC).", "HSE06-D3(BJ) single point of a molecule in our DFT code, with a search for lower electronic states (16 atoms): 27 s on 8 vCPUs (AMD EPYC).", "rev-vdW-DF2 single point in our DFT code, with a search for lower electronic states (74 atoms): 177 s on 16 vCPUs (Intel Xeon).", "RPBE single point in our DFT code, with a search for lower electronic states (74 atoms): 233 s on 16 vCPUs (Intel Xeon).", "HSE06-D3(BJ) single point in our DFT code, with a search for lower electronic states (74 atoms): 36 s on one H100.", "rev-vdW-DF2 single points on 3 structures in our DFT code, with a search for lower electronic states (90 atoms): 1,430 s on 16 vCPUs (Intel Xeon).", "RPBE single points on 3 structures in our DFT code, with a search for lower electronic states (90 atoms): 954 s on 16 vCPUs (Intel Xeon).", "HSE06-D3(BJ) single points on 3 structures in our DFT code, with a search for lower electronic states (90 atoms): 80 s on one H100.", "r²SCAN+rVV10 force constants by finite differences in our DFT code, 4 runs (74 to 90 atoms): 839 to 1,715 s each on 16 vCPUs (AMD EPYC, Intel Xeon, Intel Xeon 6975P-C).", "r²SCAN+rVV10 force constants by finite differences in our DFT code (16 atoms): 74 s on 8 vCPUs (AMD EPYC)."]}